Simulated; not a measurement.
{"formula": "VH2P3O10", "space_group": "P2_1/c", "property": "effective masses", "method": {"name": "r²SCAN+U without spin–orbit coupling or phonons, as the bare bands' conductivity masses, averaged over each edge's carriers at 300 K", "program": "The DFT code and BoltzTraP2 26.3.1"}, "notes": ["A carrier's mass is the harmonic mean over directions.", "The distance to the next band is the least at one k-point, among the states within 0.1 eV of the edge.", "A density-of-states mass is that of one band with both spins which would hold as many carriers.", "The moments are held in their order, which a real crystal may have lost at 300 K. Another order, even of nearly the same energy, can halve or double a heavy mass.", "Values are capped at 50 mₑ. A heavier mass is only rough, and the interpolation's noise can make it far too light.", "These masses can depend strongly on the U, and with the same U two codes differed by a quarter in one of our tests. Real carriers in such a crystal may hop as small polarons, which are left out.", "Coordinates of k are in the reciprocal axes of the conventional cell.", "The remaining notes are on the crystal's structure and ground state.", "In our tests on oxides, the gap in r²SCAN with a U missed measured ones by 0.5 eV on average, and was about as often too wide as too narrow.", "r²SCAN+U can choose the wrong magnetic order, or give one to a crystal that really has none."], "caution": "Some of these results are doubtful; see the notes after them.", "values": {"electron_mass_mₑ": "over 50", "electron_masses_by_direction_mₑ": {"along b": 19, "at 5° from a": "over 50", "at 5° from the normal to the ab plane": "over 50"}, "electron_density_of_states_mass_mₑ": 15, "effective_density_of_conduction_states_at_300_K_per_cm3": 1.5e+21, "conduction_bottom_at": "zone-boundary point k = (0.5, 0, 0)", "distance_to_the_next_conduction_band_of_its_spin_eV": 0.0, "distance_to_the_conduction_bottom_of_the_other_spin_eV": 1.28, "hole_mass_mₑ": 16, "hole_masses_by_direction_mₑ": {"along b": 12, "at 7° from c": 14, "at 7° from the normal to the bc plane": 37}, "hole_density_of_states_mass_mₑ": 8.3, "effective_density_of_valence_states_at_300_K_per_cm3": 6e+20, "valence_top_at": "Γ", "distance_to_the_next_valence_band_of_its_spin_eV": 0.0, "distance_to_the_valence_top_of_the_other_spin_eV": 2.17}, "structure": {"cell": {"a": 7.393, "b": 8.873, "c": 12.409, "beta": 113.28}, "sites": [["V", "4e", 0.25, 0.0716, 0.2086], ["H", "4e", 0.2452, 0.6812, 0.8874], ["H", "4e", 0.2191, 0.1432, 0.4424], ["P", "4e", 0.1455, 0.1083, 0.7934], ["P", "4e", 0.2112, 0.6191, 0.4782], ["P", "4e", 0.3509, 0.1094, 0.6329], ["O", "4e", 0.0086, 0.1396, 0.076], ["O", "4e", 0.0713, 0.5761, 0.7506], ["O", "4e", 0.2021, 0.2283, 0.3169], ["O", "4e", 0.2005, 0.0857, 0.5054], ["O", "4e", 0.2278, 0.0411, 0.7039], ["O", "4e", 0.2626, 0.0202, 0.9105], ["O", "4e", 0.3038, 0.5827, 0.6056], ["O", "4e", 0.3201, 0.7422, 0.9564], ["O", "4e", 0.3974, 0.2272, 0.1652], ["O", "4e", 0.4717, 0.5109, 0.8417]], "relaxed_in": "r²SCAN+U (U = 1 eV on V)", "starting_structure": "a measured one from the Crystallography Open Database"}, "ground_state": {"method": "r²SCAN+U", "program": "dft", "energy_above_hull_meV_per_atom": 0, "magnetic_order": "ferromagnetic", "kind_of_order_is_decided_in_this_method": false}, "notes_on_the_results": {"notes": ["The conduction band comes within 0.02 eV of its bottom at Γ too.", "Electrons, whose edge lies at the zone-boundary point k = (0.5, 0, 0): 18.7 mₑ along b, 320 at 5° from a and 540 at 5° from the normal to the ab plane, with a harmonic mean of 51. Their band comes within 0.02 eV of that edge at Γ, where the gap counts as direct. Their density-of-states mass, that of one band with both spins which would hold as many carriers as all their valleys do, is 15.4 mₑ. At the edge's own wavevector, the next band of its spin lies 0.01 eV higher. Among the states within 0.1 eV of the edge, that vertical distance falls to zero. The other spin's edge lies about 1.28 eV higher.", "The gap of these bands, 1.67 eV, is well under HSE06's, 3.38, but HSE06 can overstate the gaps of such compounds, so either may be the nearer.", "The remaining notes are on the crystal's structure and ground state.", "The magnetic order is undecided, since the lowest states are too close to rank with confidence.", "The gap depends on the order: in r²SCAN+U and on the same k-points, another state, with opposed spins and no net moment, has a gap that is 0.05 eV wider."], "on_the_method": {"known_error": "We have no test on magnets or on bands as narrow as its electrons' and holes', whose masses depend strongly on the functional and the U, and whose real carriers often hop as small polarons."}}, "run_times": {"this_property": ["r²SCAN+U single point with band energies, 6 runs (64 atoms, 60 k-points, spin-polarised): from 46 s (bands at 2 k-points) to 5.0 min (bands at 320 k-points) on 16 vCPUs (AMD EPYC), summing to 17 min.", "BoltzTraP2, band interpolation and Boltzmann transport (64 atoms, 12 bands, 199 irreducible k-points): 3 s on 4 vCPUs (AMD EPYC).", "Together these used 4.6 vCPU-hours."]}}